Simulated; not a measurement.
{"formula": "Ba4Te3S", "space_group": "Pmmm", "property": "Bader charges", "method": {"name": "r²SCAN+rVV10, with Bader's analysis of the density", "program": "our DFT code", "known_error": "In our tests on over 100 crystals, our DFT code's and VASP's mean charges of an element differed by 0.01 e in the median, and by about 0.3 e at most, in perchlorates, where our DFT code's match a calculation with all the electrons."}, "notes": ["A Bader charge is not an oxidation state: in a salt it's usually smaller, and in an alloy it also counts how the atoms share the space.", "Our own script averages the atoms' charges, and gives any maximum of the density on a bond between two like atoms of a non-metal or metalloid to those atoms.", "The values leave out spin–orbit coupling.", "The remaining notes are on the crystal's structure and ground state.", "The gap in r²SCAN+rVV10 is typically 20 to 30% too narrow, by our tests.", "With spin–orbit coupling a gap in r²SCAN+rVV10 is usually too narrow, so it needn't be nearer the real one than the gap without."], "structure": {"cell": {"a": 4.831, "b": 6.895, "c": 9.742}, "sites": [["Ba", "1a", 0, 0, 0], ["Ba", "1c", 0, 0, 0.5], ["Ba", "2t", 0.5, 0.5, 0.2701], ["Te", "1e", 0, 0.5, 0], ["Te", "2s", 0.5, 0, 0.2527], ["S", "1g", 0, 0.5, 0.5]], "relaxed_in": "r²SCAN+rVV10", "starting_structure": "a calculated one from the Open Quantum Materials Database"}, "values": {"mean_charges_e": {"Ba": 1.42, "Te": -1.4, "S": -1.5}, "mean_basin_volumes_Å3": {"Ba": 29.4, "Te": 54.6, "S": 43.1}}, "ground_state": {"method": "r²SCAN+rVV10", "program": "our DFT code", "energy_above_hull_meV_per_atom": 41, "magnetic_order": "none"}, "notes_on_the_results": {"notes": ["The remaining notes are on the crystal's structure and ground state.", "The crystal's relaxation began in space group Pmm2 with 8 atoms in the primitive cell, and ended within 0.03 Å of the higher symmetry of space group Pmmm.", "Another structure of this formula, one from Alexandria in space group P2/c, lies 9 meV per atom below the crystal."]}, "run_times": {"this_property": ["Our DFT code, r²SCAN+rVV10 single point with Bader charges (8 atoms, 120 k-points): 26 s on 4 vCPUs (AMD EPYC)."]}}